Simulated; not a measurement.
{"material": "amorphous Al₅₃B₄₀Si₇ oxide", "family": "silicate glasses and oxynitrides", "design": {"base": "Al", "second": "B", "second_percent": 40, "third": "Si", "third_percent": 7, "fourth": null, "fourth_percent": 0, "nitrogen": 0}, "nominal_atomic_percent": {"Al": 20.91, "B": 15.78, "O": 60.55, "Si": 2.76}, "method": "One cell of this glass, which learned potentials quenched from the melt and DFT then relaxed. One cell's values scatter about the glass's. Springs kept the hot anions from pairing. So fast a quench leaves more disorder than a real glass has, and the composition may really crystallise or unmix. VASP then calculated the cells in r²SCAN+rVV10 at one k-point, without spin. A learned potential proposes how the ions follow a strain or a field, and directions in which it slides are pinned. That can leave one cell's modulus a fifth too high. The moduli are Voigt's averages, an upper bound. Neighbours are counted within 1.32 times the cation's usual distance to its three nearest anions, and their means are over the cations. The mean bond length averages each kind of bond's median. The formation energy is from the elements' crystals and molecules, with no correction. The electrons' responses are plain r²SCAN's. The spectrum is of independent electrons on a finer mesh, with the empty bands raised by HSE06's shift. Tauc's line is fitted where α is 30,000 to 200,000 per cm, and no gap is given where it ends well below the cells' lowest transitions. The index is at 633 nm, from ε∞ in a finite field, with that spectrum's dispersion.", "check_against_measurements": {"summary": "Against measurements on dense films and bulk glasses of oxides and oxynitrides, this method's mean error, and its root-mean-square error in a change, were: density 1% low and 5% (45 cases); Young's modulus 18% low and 21% (29 cases); index 1% high and 3% (34 cases); dielectric constant κ 3% low and 37% (76 cases); Tauc gap 13% low and 23% (31 cases, and 1 with no value). Over amorphous materials of all sorts, they were 1% high and 2% for 50 bond lengths, and 1% high and 13% for 53 coordination numbers. No formation energy or thermal conductivity was compared.", "properties": {"density": {"bar": "met", "least_change_taken_as_resolved": "12%"}, "Young's modulus": {"bar": "missed, with an error in a change of 21% (23% among films), against a bar of 11% and 64% for predicting no change", "least_change_taken_as_resolved": "26%"}, "refractive index": {"bar": "missed, with an error in a change of 4.1% among films, against a bar of 3.5% and 19% for predicting no change", "least_change_taken_as_resolved": "7%"}, "dielectric constant κ": {"bar": "missed, with an error in a change of 37% (45% among films), against a bar of 15% and 90% for predicting no change", "least_change_taken_as_resolved": "57%"}, "Tauc gap": {"bar": "missed, with an error in a change of 23%, against a bar of 9% and 39% for predicting no change", "least_change_taken_as_resolved": "26%"}, "mean bond length": {"bar": "missed, with an error in a change of 2.7% among films, against a bar of 2% and 22% for predicting no change", "least_change_taken_as_resolved": "4%"}, "mean coordination number": {"bar": "missed, with an error in a change of 13% (15% among films), against a bar of 10% and 69% for predicting no change", "least_change_taken_as_resolved": "17%"}}}, "atoms_in_the_cell": {"Al": 20, "B": 16, "O": 60, "Si": 3}, "density_g_per_cm3": 2.502, "youngs_modulus_gpa": 95.621, "mean_coordination": 3.872, "mean_bond_length_angstrom": 1.644, "formation_energy_ev_per_atom": -2.893, "static_dielectric_constant": 5.426, "refractive_index": 1.563, "tauc_gap_ev": 6.686, "bulk_modulus_gpa": 72.981, "shear_modulus_gpa": 37.305, "electronic_dielectric_constant": 2.412, "hse06_gap_between_levels_at_gamma_ev": 6.081, "failures": [], "structure_from_the_learned_potential": {"cubic_cell_side_angstrom": 10.524, "positions_angstrom": {"Al": [[7.258, 6.686, 6.822], [5.247, 5.997, 3.992], [10.347, 0.003, 4.173], [3.665, 2.098, 1.021], [6.225, 4.418, 5.994], [7.146, 5.985, 1.167], [9.354, 9.711, 7.016], [10.074, 1.886, 5.966], [10.191, 3.088, 3.016], [2.386, 7.081, 5.37], [4.55, 2.948, 3.813], [5.881, 8.042, 9.294], [7.404, 8.793, 1.094], [4.864, 10.151, 1.102], [3.702, 7.286, 2.315], [4.81, 2.179, 7.697], [7.993, 1.605, 8.338], [2.946, 8.176, 10.272], [0.325, 7.591, 8.733], [7.531, 4.471, 9.182]], "B": [[10.52, 5.581, 4.414], [3.205, 7.128, 8.138], [2.017, 2.04, 7.263], [9.736, 5.813, 10.284], [5.124, 4.106, 9.977], [7.208, 2.174, 5.695], [0.925, 6.923, 1.292], [0.968, 1.77, 0.713], [3.773, 0.498, 3.584], [2.213, 9.57, 4.2], [3.956, 4.425, 1.632], [7.088, 10.199, 5.27], [5.365, 0.513, 9.417], [2.833, 0.236, 8.754], [5.983, 8.843, 3.359], [10.069, 7.028, 6.257]], "O": [[3.226, 2.603, 7.08], [10.482, 8.853, 9.805], [3.585, 9.701, 3.987], [7.079, 5.033, 7.541], [4.382, 5.637, 1.969], [1.874, 0.823, 7.993], [6.385, 9.229, 4.562], [6.241, 9.617, 2.191], [8.849, 6.618, 6.118], [2.025, 7.274, 8.863], [3.925, 8.645, 1.175], [8.453, 5.413, 0.017], [5.42, 7.616, 3.127], [1.421, 10.445, 3.546], [3.474, 3.407, 2.422], [9.678, 6.355, 3.691], [0.313, 4.344, 4.135], [0.606, 6.331, 5.573], [0.112, 5.958, 0.787], [9.146, 0.168, 8.534], [6.981, 7.817, 8.049], [3.338, 6.647, 3.983], [8.613, 3.5, 2.433], [2.66, 9.735, 9.599], [5.001, 1.189, 0.164], [6.194, 4.847, 10.407], [1.725, 8.623, 5.02], [3.914, 1.487, 4.459], [2.216, 1.761, 0.187], [3.912, 0.709, 2.218], [4.055, 3.887, 0.336], [6.327, 1.115, 8.556], [9.358, 9.156, 3.708], [6.777, 5.285, 2.83], [8.382, 2.039, 6.605], [3.276, 6.862, 6.851], [5.14, 3.527, 8.801], [10.336, 0.112, 5.953], [6.522, 7.454, 0.312], [5.64, 9.689, 9.937], [0.861, 2.587, 6.779], [6.965, 0.999, 4.939], [0.023, 0.901, 0.187], [8.265, 7.504, 1.967], [8.335, 2.989, 9.233], [4.846, 4.384, 4.747], [0.445, 7.888, 2.119], [7.812, 9.719, 6.291], [2.271, 6.965, 1.023], [0.667, 2.595, 1.732], [7.454, 3.507, 4.86], [6.017, 2.656, 6.438], [4.174, 0.632, 8.506], [10.345, 8.131, 7.111], [10.031, 6.107, 9.005], [8.404, 9.965, 0.412], [4.225, 7.406, 9.068], [5.989, 2.774, 2.804], [6.21, 6.2, 5.499], [9.948, 1.762, 4.178]], "Si": [[7.24, 3.7, 3.181], [9.717, 10.244, 10.071], [9.553, 7.773, 2.933]]}}, "structure_relaxed_by_dft": {"cubic_cell_side_angstrom": 10.525, "positions_angstrom": {"Al": [[7.265, 6.684, 6.821], [5.241, 6.005, 4.002], [10.346, 0.013, 4.174], [3.679, 2.095, 1.026], [6.225, 4.419, 5.996], [7.14, 5.983, 1.168], [9.37, 9.716, 7.02], [10.069, 1.902, 5.96], [10.19, 3.086, 3.009], [2.386, 7.069, 5.376], [4.532, 2.948, 3.829], [5.88, 8.037, 9.3], [7.4, 8.789, 1.096], [4.878, 10.155, 1.107], [3.706, 7.29, 2.313], [4.812, 2.183, 7.694], [8.004, 1.607, 8.347], [2.94, 8.187, 10.279], [0.322, 7.582, 8.722], [7.544, 4.482, 9.186]], "B": [[0.009, 5.58, 4.409], [3.202, 7.122, 8.147], [2.015, 2.06, 7.259], [9.736, 5.815, 10.273], [5.127, 4.104, 9.975], [7.205, 2.17, 5.7], [0.922, 6.935, 1.289], [0.978, 1.76, 0.708], [3.769, 0.493, 3.586], [2.212, 9.562, 4.207], [3.952, 4.428, 1.637], [7.094, 10.191, 5.277], [5.376, 0.516, 9.416], [2.826, 0.245, 8.751], [5.987, 8.836, 3.365], [10.073, 7.029, 6.248]], "O": [[3.23, 2.615, 7.078], [10.476, 8.835, 9.804], [3.587, 9.689, 3.985], [7.092, 5.029, 7.54], [4.378, 5.643, 1.964], [1.865, 0.842, 7.994], [6.383, 9.224, 4.57], [6.247, 9.616, 2.195], [8.852, 6.616, 6.113], [2.021, 7.27, 8.871], [3.929, 8.655, 1.175], [8.45, 5.423, 0.021], [5.42, 7.611, 3.126], [1.425, 10.451, 3.556], [3.474, 3.407, 2.429], [9.702, 6.372, 3.691], [0.316, 4.34, 4.119], [0.615, 6.323, 5.575], [0.121, 5.971, 0.764], [9.152, 0.168, 8.537], [6.977, 7.807, 8.053], [3.34, 6.649, 3.985], [8.609, 3.495, 2.431], [2.649, 9.734, 9.584], [5.018, 1.195, 0.169], [6.197, 4.851, 10.402], [1.723, 8.614, 5.029], [3.892, 1.484, 4.465], [2.231, 1.758, 0.183], [3.923, 0.71, 2.22], [4.07, 3.877, 0.344], [6.339, 1.112, 8.551], [9.354, 9.172, 3.707], [6.77, 5.281, 2.827], [8.383, 2.042, 6.611], [3.276, 6.856, 6.856], [5.139, 3.53, 8.795], [10.339, 0.128, 5.953], [6.512, 7.452, 0.318], [5.648, 9.687, 9.938], [0.858, 2.607, 6.769], [6.962, 0.993, 4.945], [0.038, 0.877, 0.187], [8.252, 7.504, 1.977], [8.325, 2.989, 9.253], [4.847, 4.389, 4.746], [0.427, 7.907, 2.101], [7.831, 9.709, 6.292], [2.275, 6.98, 1.04], [0.661, 2.584, 1.727], [7.454, 3.509, 4.861], [6.011, 2.655, 6.434], [4.174, 0.644, 8.512], [10.352, 8.134, 7.101], [10.013, 6.103, 8.984], [8.407, 9.955, 0.414], [4.225, 7.409, 9.079], [5.976, 2.77, 2.822], [6.215, 6.202, 5.502], [9.945, 1.768, 4.176]], "Si": [[7.235, 3.698, 3.182], [9.72, 10.232, 10.071], [9.547, 7.785, 2.933]]}}, "run_times": ["melt and quench on the learned potential PET-MAD-S 1.6, 6 runs (99 to 101 atoms): 3,081 to 4,462 s each on 4 vCPUs (AMD EPYC, Intel Xeon).", "r²SCAN+rVV10 relaxation in VASP, 6 runs (99 to 101 atoms): 193 to 344 s each on 16 vCPUs (AMD EPYC, Intel Xeon).", "r²SCAN response to a field in VASP, 4 runs (99 to 101 atoms): 423 to 827 s each on 16 vCPUs (AMD EPYC, Intel Xeon).", "r²SCAN+rVV10 force constants in VASP, 4 runs (99 to 101 atoms): 474 to 764 s each on 16 vCPUs (AMD EPYC, Intel Xeon).", "r²SCAN+rVV10 elastic constants in VASP, 5 runs (99 to 101 atoms): 482 to 695 s each on 16 vCPUs (AMD EPYC, Intel Xeon).", "HSE06 levels in VASP, 4 runs (99 to 101 atoms): 77 to 103 s each on 16 vCPUs (AMD EPYC, Intel Xeon).", "r²SCAN optical spectrum in VASP, 4 runs (99 to 101 atoms): 311 to 497 s each on 16 vCPUs (AMD EPYC, Intel Xeon).", "r²SCAN+rVV10 elastic constants in VASP, with no result: 634 s on 16 vCPUs (AMD EPYC)."]}